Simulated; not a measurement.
{"formula": "C16H8F4N2", "space_group": "C2/c", "property": "effective masses", "method": {"name": "r²SCAN+rVV10 without spin–orbit coupling or phonons, as the bare bands' conductivity masses, averaged over each edge's carriers at 300 K", "program": "The DFT code and BoltzTraP2 26.3.1"}, "notes": ["A carrier's mass is the harmonic mean over directions.", "The distance to the next band is the least at one k-point, among the states within 0.1 eV of the edge.", "Values are capped at 50 mₑ. A heavier mass is only rough, and the interpolation's noise can make it far too light.", "Coordinates of k are in the reciprocal axes of the conventional cell.", "The remaining notes are on the crystal's structure and ground state.", "In a crystal of molecules, the gap in r²SCAN+rVV10 was typically 35 to 45% narrower than by G₀W₀ in our tests."], "caution": "Some of these results are doubtful; see the notes after them.", "values": {"electron_mass_mₑ": 5.4, "electron_masses_by_direction_mₑ": {"at 3° from c": 3.4, "along b": 4.7, "at 3° from the normal to the bc plane": 18}, "electron_density_of_states_mass_mₑ": 6.7, "effective_density_of_conduction_states_at_300_K_per_cm3": 4.4e+20, "conduction_bottom_at": "near k = (0, 0.44, 0)", "distance_to_the_next_conduction_band_eV": 0.0, "hole_mass_mₑ": 14, "hole_masses_by_direction_mₑ": {"along b": 5.7, "at 23° from the normal to the ab plane": 35, "at 11° from [10−1]": "over 50"}, "hole_density_of_states_mass_mₑ": 15, "effective_density_of_valence_states_at_300_K_per_cm3": 1.4e+21, "valence_top_at": "Γ", "distance_to_the_next_valence_band_eV": 0.0}, "structure": {"cell": {"a": 16.262, "b": 5.816, "c": 12.192, "beta": 98.57}, "sites": [["C", "8f", 0.001, 0.1832, 0.0703], ["C", "8f", 0.0523, 0.1812, 0.5293], ["C", "8f", 0.055, 0.0017, 0.1035], ["C", "8f", 0.1094, 0.001, 0.7115], ["C", "8f", 0.113, 0.1945, 0.7799], ["C", "8f", 0.1578, 0.1889, 0.2498], ["C", "8f", 0.163, 0.1888, 0.8825], ["C", "8f", 0.2054, 0.1783, 0.3542], ["H", "8f", 0.0765, 0.3462, 0.7545], ["H", "8f", 0.1589, 0.3416, 0.1992], ["H", "8f", 0.1674, 0.337, 0.9372], ["H", "8f", 0.2424, 0.3248, 0.3874], ["N", "8f", 0.2084, 0.0058, 0.9204], ["F", "8f", 0.0038, 0.3627, 0.3622], ["F", "8f", 0.1049, 0.3577, 0.5508]], "relaxed_in": "r²SCAN+rVV10", "starting_structure": "a measured one from the Crystallography Open Database"}, "ground_state": {"method": "r²SCAN+rVV10", "program": "dft", "energy_above_hull_meV_per_atom": 355, "magnetic_order": "none"}, "notes_on_the_results": {"notes": ["Holes, whose edge lies at Γ: 5.70 mₑ along b, 35.3 at 23° from the normal to the ab plane and 130 at 11° from [10−1], with a harmonic mean of 14.2. Their density-of-states mass, with all bands and valleys, is 14.7 mₑ. At the edge's own wavevector, the next band lies 0.01 eV lower. Among the states within 0.1 eV of the edge, that vertical distance falls to zero.", "HSE06 puts the conduction bottom at zone-boundary point k = (0.5, 0.5, 0), so the electrons' masses may differ from these.", "HSE06 puts the valence top at zone-boundary point k = (0.5, 0.5, 0), so the holes' masses may differ from these.", "The remaining notes are on the crystal's structure and ground state.", "Its volume ends 8% smaller than in the measured structure from which it began. The calculation leaves out thermal and zero-point expansion."], "on_the_method": {"known_error": "We have no test on crystals of molecules or on bands as narrow as its electrons' and holes', whose masses depend strongly on the functional, and whose real carriers often hop as small polarons."}}, "run_times": {"this_property": ["r²SCAN+rVV10 single point with band energies, 5 runs (60 atoms, 16 k-points): from 12 s (bands at 35 k-points) to 2.8 min (bands at 320 k-points) on 16 vCPUs, summing to 6.4 min.", "BoltzTraP2, band interpolation and Boltzmann transport (60 atoms, 10 bands, 464 irreducible k-points): 6 s on 4 vCPUs (AMD EPYC).", "Together these used 1.7 vCPU-hours."]}}